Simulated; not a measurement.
{"formula": "Ba2SmMoO6", "space_group": "P-1", "property": "electric field gradients and quadrupole couplings", "method": {"name": "r²SCAN+U (U = 2.7 eV on Mo)", "program": "our DFT code", "known_error": "In our tests on 74 crystals, none a known magnet or with a U, 83 quadrupole couplings lay typically 10% from the measured ones, but small ones can be far off, and in four salts with nearly degenerate d orbitals Fe's Mössbauer splittings were mostly 1.6 to 3 times too large."}, "notes": ["The gradients are for atoms at rest. Vzz is the tensor's principal value of largest size. A coupling is the size of eQVzz/h, for the isotope's tabulated quadrupole moment Q (Stone, IAEA, INDC(NDS)-0833, 2021). A site's number counts its element's sites in the structure's order.", "The gradients are those of the magnetic state, whose order, uneven filling of the orbitals or slight distortion can give a site a gradient or an asymmetry that the structure's symmetry forbids. Where it makes a site's atoms differ, the largest is given. An NQR line leaves out the hyperfine field of that order, which would split it.", "Any hyperfine field from the 4f moments of Sm is left out.", "The remaining notes are on the crystal's structure and ground state.", "Sm is calculated as trivalent, with its 4f electrons held in the core, so their moment and levels are left out. Its PAW file is pslibrary's, regenerated with an added f projector that was set by agreement with VASP.", "Sm's empty 4f level may really lie below the conduction band, and narrow the gap.", "The gap in r²SCAN+U may be too narrow, but a U on Mo or W can also open a gap in a crystal that is really a metal.", "r²SCAN+U can choose the wrong magnetic order, or give one to a crystal that really has none.", "A U can give moments to a compound with one d electron that really has none, as it does the metal SrVO₃, and VO₂, whose ions really pair.", "With a U, an order of the d orbitals can distort a crystal far more than it really does."], "caution": "Some of these results are doubtful; see the notes after them.", "structure": {"cell": {"a": 5.965, "b": 5.979, "c": 6.001, "alpha": 119.13, "beta": 119.22, "gamma": 91.1}, "sites": [["Ba", "2i", 0.2486, 0.746, 0.496], ["Sm", "1a", 0, 0, 0], ["Mo", "1e", 0.5, 0.5, 0], ["O", "2i", 0.23, 0.6976, 0.0008], ["O", "2i", 0.2737, 0.2768, 0.5314], ["O", "2i", 0.3019, 0.2303, 0.9835]], "relaxed_in": "r²SCAN+U (U = 2.7 eV on Mo)", "starting_structure": "a measured one from the Crystallography Open Database"}, "values": {"sites": {"Ba": {"Vzz_1e21_V_per_m2": 4.17, "asymmetry": 0.71, "isotope": "137Ba", "quadrupole_coupling_size_MHz": 23.8, "highest_NQR_line_MHz": 12.9}, "Sm": {"Vzz_1e21_V_per_m2": null}, "Mo": {"Vzz_1e21_V_per_m2": 7.08, "asymmetry": 0.14, "isotope": "95Mo", "quadrupole_coupling_size_MHz": 3.77, "highest_NQR_line_MHz": 1.13}, "O1": {"Vzz_1e21_V_per_m2": -2.08, "asymmetry": 0.81, "Vzz_axis": "at 89° to its shortest bond (to Mo)", "isotope": "17O", "quadrupole_coupling_size_MHz": 1.29, "highest_NQR_line_MHz": 0.351}, "O2": {"Vzz_1e21_V_per_m2": -2.09, "asymmetry": 0.32, "Vzz_axis": "at 89° to its shortest bond (to Mo)", "isotope": "17O", "quadrupole_coupling_size_MHz": 1.3, "highest_NQR_line_MHz": 0.381}, "O3": {"Vzz_1e21_V_per_m2": -0.71, "asymmetry": 0.51, "Vzz_axis": "at 22° to its shortest bond (to Mo)", "isotope": "17O", "quadrupole_coupling_size_MHz": 0.437, "highest_NQR_line_MHz": 0.125}}}, "ground_state": {"method": "r²SCAN+U", "program": "our DFT code", "energy_above_hull_meV_per_atom": 0, "magnetic_order_without_4f_moments": "antiferromagnetic"}, "notes_on_the_results": {"notes": ["In 10²¹ V/m², Vzz comes out as +5.48 (asymmetry 0.32) at Sm. That isn't given as a value, since the 4f electrons are frozen as a round shell, which leaves out their own gradient.", "By Löwdin's projections, O1's p orbital along the axis of Vzz holds 1.70 electrons, and the two across it 1.64 each on average; O2's p orbital along the axis of Vzz holds 1.71 electrons, and the two across it 1.64 each on average; O3's p orbital along the axis of Vzz holds 1.64 electrons, and the two across it 1.65 each on average. These counts move charge from anions to cations, so they compare only between sites with like neighbours, and to about 0.03 electron. In our tests an imbalance of under 0.2 electron followed the gradient poorly.", "Where the asymmetry is near 1, Vzz's sign and axis say little.", "The remaining notes are on the crystal's structure and ground state.", "The crystal's relaxation began in space group Fm-3m with 10 atoms in the primitive cell, and didn't keep that symmetry.", "The electrons with a U may settle in several states, and this is the lowest that a search found in this cell."]}, "run_times": {"this_property": ["Our DFT code, r²SCAN+U single point with electric field gradients (20 atoms, 126 k-points, spin-polarised): 56 s on 16 vCPUs (AMD EPYC).", "Our DFT code, r²SCAN+U single point (20 atoms, 126 k-points, spin-polarised): 80 s on 16 vCPUs (AMD EPYC).", "Together these used 36 vCPU-minutes."]}}